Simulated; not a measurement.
{"formula": "SrPS4", "space_group": "P-1", "property": "band gap", "method": {"name": "HSE06, without phonons or spin–orbit coupling, but for the values that name the coupling", "program": "dft", "known_error": "In our tests on 150 semiconductors to which it gave 1 to 4 eV, HSE06 missed the measured gap by 0.3 eV on average, and was up to about 1 eV too narrow in ionic ones."}, "notes": ["Coordinates of k are in the reciprocal axes of the conventional cell."], "structure": {"cell": {"a": 6.188, "b": 6.975, "c": 7.587, "alpha": 81.8, "beta": 86.6, "gamma": 66.59}, "sites": [["Sr", "2i", 0.1704, 0.236, 0.2793], ["P", "2i", 0.2091, 0.2168, 0.7544], ["S", "2i", 0.0828, 0.6813, 0.0974], ["S", "2i", 0.2561, 0.9545, 0.6453], ["S", "2i", 0.2805, 0.4379, 0.5899], ["S", "2i", 0.4898, 0.8658, 0.078]], "relaxed_in": "r²SCAN+rVV10", "starting_structure": "a calculated one from the Alexandria database"}, "values": {"band_gap_eV": 3.07, "gap_type": "indirect", "valence_top_at": "zone-boundary point k = (0, 0.5, 0)", "conduction_bottom_at": "Γ", "least_direct_gap_eV": 3.44, "least_direct_gap_at": "zone-boundary point k = (0, 0.5, 0)", "band_gap_with_spin_orbit_eV": 3.07}, "ground_state": {"method": "r²SCAN+rVV10", "program": "dft", "energy_above_hull_meV_per_atom": 61, "band_gap_eV": 2.33, "magnetic_order": "none"}, "notes_on_the_results": {"notes": ["Spin–orbit coupling doesn't change the gap in r²SCAN on this structure, and so is taken not to change HSE06's."]}, "run_times": {"this_property": ["HSE06 single point with band energies (12 atoms, 48 k-points, bands at 6 k-points): 24 s on 16 vCPUs (AMD EPYC).", "r²SCAN single point (12 atoms, 48 k-points): 13 s on 4 vCPUs (AMD EPYC).", "r²SCAN single point (12 atoms, 140 k-points): 9 s on 16 vCPUs (AMD EPYC).", "r²SCAN single point with band energies (12 atoms, 48 k-points, bands at 102 k-points): 10 s on 16 vCPUs (AMD EPYC).", "r²SCAN single point with band energies (12 atoms, 48 k-points, bands at 14 k-points): 16 s on 4 vCPUs (AMD EPYC).", "r²SCAN+SOC single point with band energies (12 atoms, 48 k-points, with a search for the band edges over many further k-points): 16 s on 16 vCPUs (AMD EPYC).", "Together these used 18 vCPU-minutes.", "Of these, the runs added for a study of the band edges with spin–orbit coupling (methods run: r²SCAN, r²SCAN+SOC) used 11 vCPU-minutes.", "A calculation may also rest on runs that weren't added for it."]}}